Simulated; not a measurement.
{"formula": "Zr4GeP", "space_group": "P4/mcc", "property": "Bader charges", "method": {"name": "r²SCAN, with Bader's analysis of the density", "program": "our DFT code", "known_error": "In our tests on over 100 crystals, our DFT code's and VASP's mean charges of an element differed by 0.01 e in the median, and by about 0.3 e at most, in perchlorates, where our DFT code's match a calculation with all the electrons."}, "notes": ["A Bader charge is not an oxidation state: in a salt it's usually smaller, and in an alloy it also counts how the atoms share the space.", "Our own script averages the atoms' charges, and gives any maximum of the density on a bond between two like atoms of a non-metal or metalloid to those atoms.", "Electrons between the atoms, as in an electride, count as an atom's unless the density has a maximum there."], "values": {"mean_charges_e": {"Zr": 0.8, "Ge": -1.56, "P": -1.65}, "mean_basin_volumes_Å3": {"Zr": 18.3, "Ge": 21.9, "P": 20.3}}, "structure": {"cell": {"a": 6.541, "c": 5.394}, "sites": [["Zr", "8m", 0.1644, 0.3465, 0], ["Ge", "2a", 0, 0, 0.25], ["P", "2c", 0.5, 0.5, 0.25]], "relaxed_in": "r²SCAN", "starting_structure": "a calculated one from the Alexandria database"}, "ground_state": {"method": "r²SCAN", "program": "our DFT code", "energy_above_hull_meV_per_atom": 16, "magnetic_order": "none"}, "run_times": {"this_property": ["Our DFT code, r²SCAN single point with Bader charges (12 atoms, 384 k-points): 43 s on 4 vCPUs (AMD EPYC)."]}}